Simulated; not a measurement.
{"formula": "RbTlGeO3", "space_group": "P-1", "property": "band gap", "method": {"name": "HSE06, without phonons or spin–orbit coupling, but for the values that name the coupling", "program": "dft", "known_error": "In our tests on 31 oxides and halides of Zn, Cd, Ga, In, Ge, Sn or Sb, HSE06's gap was nearly always narrower than the measured one, by 0.55 eV on average."}, "notes": ["HSE06's band edges were sought on its k-mesh, at points where the ground state's bands lie at or near their edges, and where its own levels pointed to a narrower gap. So a place that symmetry doesn't fix is usually taken from those bands, and is only rough.", "The change that spin–orbit coupling makes to the gap is from HSE06 made self-consistent with it.", "Coordinates of k are in the reciprocal axes of the conventional cell."], "caution": "The crystal's structure or ground state is in some doubt; see the notes after the results.", "structure": {"cell": {"a": 6.249, "b": 6.696, "c": 7.623, "alpha": 58.93, "beta": 86.06, "gamma": 66.01}, "sites": [["Rb", "2i", 0.2704, 0.2295, 0.2714], ["Tl", "2i", 0.3767, 0.4003, 0.7451], ["Ge", "2i", 0.01, 0.1069, 0.7981], ["O", "2i", 0.0474, 0.7877, 1.016], ["O", "2i", 0.2495, 0.7549, 0.3729], ["O", "2i", 0.2559, 0.1254, 0.6889]], "relaxed_in": "r²SCAN", "starting_structure": "a calculated one from the Open Quantum Materials Database"}, "values": {"band_gap_eV": 3.81, "gap_type": "indirect", "valence_top_at": "near k = (0.52, 0.48, 0.29)", "conduction_bottom_at": "zone-boundary point k = (0, 0.5, 0)", "least_direct_gap_eV": 4.16, "least_direct_gap_at": "zone-boundary point k = (0, 0.5, 0)", "band_gap_with_spin_orbit_eV": 3.73, "least_direct_gap_with_spin_orbit_eV": 4.07}, "ground_state": {"method": "r²SCAN", "program": "dft", "energy_above_hull_meV_per_atom": 27, "band_gap_eV": 3.18, "band_gap_with_spin_orbit_eV": 3.09, "magnetic_order": "none"}, "notes_on_the_results": {"notes": ["The remaining notes are on the crystal's structure and ground state.", "The crystal's relaxation moved far from the starting structure."]}, "run_times": {"this_property": ["HSE06 single point with band energies, 2 runs (12 atoms, 3×3×3 k-mesh): 15 s (bands at 10 k-points) and 22 s (bands at 2 k-points) on 16 vCPUs (Intel Xeon).", "HSE06+SOC single point with band energies (12 atoms, 3×3×3 k-mesh, bands at 2 k-points): 81 s on 16 vCPUs (Intel Xeon).", "Together these used 31 vCPU-minutes."]}}